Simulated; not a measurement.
{"material": "amorphous Ge₃₇Te₅₆Se₇", "nominal_atomic_percent": {"Ge": 37.0, "Se": 7.0, "Te": 56.0}, "how_its_cells_were_made": "A learned potential (a NEP) cooled 6 melts of about 100 atoms (starting temperature 1200 K) at 0.7 K/ps, under 0.3 GPa, and another, PET-MAD, annealed them. VASP, in r²SCAN+rVV10 without spin, then relaxed each glass's atoms and volume at 0 K. The melts were cooled under a load, which was chosen to bring six trial glasses near their measured densities. So fast a quench leaves more disorder than a real glass has, and the composition may really crystallise or unmix.", "cells": 6, "density": {"method": "The volume that VASP's r²SCAN+rVV10 gave after the learned potential's quench.", "known_error": "It was about 4% under the measured density in 32 chalcogenide glasses and films.", "g_per_cm3": 5.33}, "thermal_conductivity": {"method": "Calculated by the harmonic theory of Allen and Feldman, in r²SCAN+rVV10 without spin, by our plane-wave PAW DFT code. That relaxed each cell's atoms again at its volume, to 0.003 eV/Å, and found its force constants by perturbation theory, at 300 eV and Γ. They were interpolated to 4×4×4 wavevectors, with the long-ranged forces of the Born charges. Those forces are left out in cells 1, 4, 5 and 6, where the filled and empty levels at that k-point, which may be a defect's, lie within 0.5 eV, and the levels there are smeared by 0.05 eV. A mode's diffusivity sums its couplings to the others by the heat flux, and we gave that sum's delta function a Gaussian's standard deviation of 0.3 to 0.31 meV, which is four spacings of the lower half of the modes. The modes have Bose–Einstein statistics, and the structure is frozen at every temperature. Anharmonicity, the long free paths of sound waves, any electrons' heat and a film's interfaces are left out.", "known_error": "It usually reads low, and it failed its check on changes. For about 35 chalcogenide glasses and films at room temperature, it gave a median of about 0.75 of the measured value, and 0.6 to 1.15 for eight in ten. Most bulk selenides read about 0.7, as did Ge₂Sb₂Te₅, the best-measured film, while one laboratory's films and two Te-rich glasses mostly read high. It followed the changes among bulk Ge–Ga–Se glasses, but among like tellurides it did worse than assuming none. Other temperatures are unchecked, and many such glasses soften or crystallise below 600 K.", "numerical_tests": "In tests on about ten chalcogenide cells, another k-point moved the value at 300 K by up to 4%, and the recommended 500 eV by about 1% at most. Leaving out the Born charges' forces lowered it by 2 to 6%. VASP's force constants, with our own sum, gave 7% more in one cell. Twice the atoms moved GeSe₂'s by −1 ± 3%.", "at_300_k_w_per_m_k": 0.138, "its_standard_error_over_the_cells": 0.003, "by_cell_at_300_k_w_per_m_k": {"1": 0.134, "2": 0.131, "3": 0.135, "4": 0.147, "5": 0.134, "6": 0.15}, "thermal_diffusivity_at_300_k_mm2_per_s": 0.112, "by_temperature_w_per_m_k": {"100 K": 0.13, "150 K": 0.135, "200 K": 0.137, "250 K": 0.138, "300 K": 0.138, "400 K": 0.139, "500 K": 0.139, "600 K": 0.139}}, "minimum_thermal_conductivity": {"method": "Cahill and Pohl's formula, for comparison, with the speeds of sound from Voigt's averages of VASP's r²SCAN+rVV10 elastic constants. For those a learned potential proposed how the ions follow a strain.", "known_error": "It reads high. For about 35 chalcogenides, the value at 300 K was a median 1.3 times the measured one, and 1.1 to 2.1 for eight in ten. Such cells' Young's moduli average about 14% under the measured ones, so the speeds are probably a little low.", "longitudinal_and_transverse_speeds_km_per_s": [2.4, 1.33], "at_300_k_w_per_m_k": 0.27, "at_high_temperature_w_per_m_k": 0.28}, "thermodynamics": {"method": "Our harmonic sums over the same r²SCAN+rVV10 modes of our DFT code, at constant volume.", "known_error": "They weren't checked against measurements. They leave out anharmonicity, expansion, the glass transition and the configurational entropy.", "heat_capacity_j_per_g_k": {"100 K": 0.187, "150 K": 0.212, "200 K": 0.223, "250 K": 0.229, "300 K": 0.232, "400 K": 0.236, "500 K": 0.237, "600 K": 0.238}, "vibrational_entropy_at_300_k_j_per_k_and_mole_of_atoms": 45.8, "zero_point_energy_mev_per_atom": 21.3}, "vibrations": {"method": "Our sums over the same harmonic r²SCAN+rVV10 modes and Allen–Feldman diffusivities of our DFT code, with the cells pooled. A participation ratio is 1 where all atoms share a mode's energy equally.", "known_error": "They weren't checked against measurements. In four cells of various glasses, VASP's wavenumbers agreed within about 5 cm⁻¹ (root mean square). So small a cell describes the lowest band poorly, and overstates a localised mode's participation ratio.", "columns": ["per cent of the modes", "their mean diffusivity in mm²/s", "per cent of the conductivity at 300 K", "their mean participation ratio at Γ", "per cent of the infrared intensity at Γ, by the Born charges of cells 2 and 3"], "by_wavenumber_per_cm": {"0 to 20": [2.5, 0.518, 11.8, 0.34, 0.3], "20 to 40": [10.2, 0.278, 26.1, 0.44, 4.3], "40 to 60": [14.6, 0.189, 25.4, 0.45, 5.5], "60 to 80": [15.0, 0.137, 18.9, 0.46, 9.6], "80 to 100": [10.7, 0.085, 8.4, 0.37, 8.1], "100 to 120": [5.9, 0.042, 2.3, 0.18, 10.1], "120 to 140": [7.1, 0.034, 2.2, 0.2, 9.6], "140 to 160": [6.1, 0.027, 1.5, 0.15, 8.7], "160 to 180": [6.2, 0.02, 1.1, 0.11, 9.3], "180 to 200": [5.0, 0.014, 0.6, 0.09, 9.5], "200 to 220": [6.5, 0.019, 1.1, 0.1, 10.8], "220 to 240": [5.9, 0.015, 0.7, 0.08, 8.5], "240 to 260": [2.5, 0.006, 0.1, 0.05, 3.7], "260 to 280": [1.3, 0.001, 0.0, 0.04, 1.2], "280 to 300": [0.4, 0.001, 0.0, 0.03, 0.9], "300 to 320": [0.1, 0.0, 0.0, 0.02, 0.0]}}, "run_times": ["r²SCAN+rVV10 relaxation, perturbation theory and Allen–Feldman sums in our DFT code, 4 runs (100 atoms): 1,007 to 2,939 s each on 16 vCPUs (AMD EPYC).", "r²SCAN+rVV10 relaxation, perturbation theory with a field and Allen–Feldman sums in our DFT code, 2 runs (100 atoms): 2,702 to 2,833 s each on 16 vCPUs (AMD EPYC)."]}